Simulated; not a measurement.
{"formula": "Mg4Ni3Rh", "space_group": "R-3m", "property": "optical response and colour of a metal", "method": {"name": "r²SCAN", "program": "dft", "known_error": "In our tests on 21 metals, its reflectance near 633 nm missed the measured one by 4 percentage points in the median, but by 19 to 28 in copper, TiN and AuAl₂, and in an earlier test by 38 in VN."}, "notes": ["The spectrum is that of independent particles, without local fields or spin–orbit coupling. The free electrons' damping isn't calculated, but taken as 0.1 eV. The transitions between bands are smeared by 0.1 eV, and their lifetimes, which would smooth peaks and dips, are left out.", "A reflectance is a flat surface's at normal incidence, and the colour is that of its mirror reflection in daylight. They and ε are means over polarisations. The film is free-standing and has that mean ε, and the sunlight is AM1.5G. The sphere is far smaller than the wavelength, and a value for a range is a mean over photon energy.", "The lowest plasmon is taken as the first energy at which ε₁ rises through zero with an ε₂ under 2, or under 5 if that zero is sharp. The strongest peak of energy loss can lie far higher. Over 8 eV ε₁ often grazes zero, so the plasmon can be many eV wide, and another zero could have counted. Its energy hasn't been tested against measurement."], "values": {"unscreened_plasma_energy_of_free_electrons_eV": 4.82, "polarisation_of_plasmon_and_onset": "none, as they are those of the mean ε", "lowest_plasmon_eV": 14.76, "interband_onset_eV": null, "reflectance_percent": {"450 nm": 46, "550 nm": 59, "633 nm": 67, "650 nm": 68}, "permittivity_at_633_nm": {"ε1": -11, "ε2": 13}, "interband_ε2": {"0.5 eV": 66, "0.75 eV": 52, "1 eV": 39, "1.25 eV": 30, "1.5 eV": 24, "2 eV": 12, "3 eV": 8.2, "5 eV": 3.8}, "plasmonic_quality_−ε1/ε2_at_633_nm": 0.81, "colour_CIELAB": {"L*": 81, "a*": 3, "b*": 13, "C*": 13}, "sunlight_absorbed_by_an_opaque_piece_percent": 35, "daylight_through_a_10_nm_film_percent": 37, "width_of_hyperbolic_range_eV": 0.0, "absorption_of_a_small_sphere_in_water_um2_per_um3": {"400 to 700 nm": 25, "700 to 1350 nm": 4.5}, "mean_interband_ε2_from_800_to_2500_nm": 41}, "structure": {"cell": {"a": 4.286, "c": 20.98}, "sites": [["Mg", "6c", 0, 0, 0.1243], ["Mg", "6c", 0, 0, 0.3744], ["Ni", "3a", 0, 0, 0], ["Ni", "6c", 0, 0, 0.2507], ["Rh", "3b", 0, 0, 0.5]], "relaxed_in": "r²SCAN", "starting_structure": "a calculated one from the Alexandria database"}, "ground_state": {"method": "r²SCAN", "program": "dft", "energy_above_hull_meV_per_atom": 50, "magnetic_order": "none"}, "notes_on_the_results": {"notes": ["The mean ε₁ first rises through zero at 3.09 eV, but with an ε₂ of 8.6 that is too damped to count as a plasmon. The lowest zero that is sharp, or has little loss, is the plasmon at 14.76 eV.", "Up to 8 eV, the mean ε₂ of the transitions between bands has a local peak of 19 at 3.8 eV. It is already over 1 at 0.3 eV, the lowest energy that is looked at, so no onset is given. A clear window, in which it stays under 1 just above the plasmon, is looked for only where the plasmon lies under 5 eV.", "Between 0.5 and 5 eV, a small sphere of it in water absorbs with its most prominent peak at 2.88 eV, where its cross-section for each volume is 35 μm² per μm³ and ε is −1.4 + 8.1i. By 5 eV that cross-section has risen further, to 142. The sphere's plasmon needs ε₁ near −3.5 and a small ε₂.", "From 3.09 eV to 3.22 eV, ε₁ is negative for one polarisation and positive for another. But to count as hyperbolic it has to be larger in size than ε₂ in both, and no such range is 0.05 eV wide. Within that stretch it comes nearest at 3.10 eV, where ε is 0.10 + 8.4i across c and −0.13 + 9.0i along c."]}, "run_times": {"this_property": ["r²SCAN single point with independent-particle optics (8 atoms, 500 k-points, 112 bands, k·p interpolation between the k-points): 69 s on 4 vCPUs (AMD EPYC)."]}}